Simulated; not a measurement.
{"film": "amorphous In–Ga–Zn oxide (In:Ga:Zn = 1:4:1)", "defect": "one added H", "method": "Plane-wave PAW DFT in VASP 6.6.1, with the potentials In_d, Ga_d_GW, Zn, O and H, at 450 eV, in a periodic amorphous cell of about 72 metal atoms, made self-consistent at the one k-point (¼, ¼, ¼). Each run begins with a rough one in PBEsol, which in a charged cell gives a BRMIX warning, as it starts from neutral atoms. Every run is a single point at a structure that r²SCAN relaxed in our DFT code, in a cell that a learned potential had quenched. A defect's structure is a minimum from a search about one site. It needn't be the lowest there, nor its charge the stable one. The cell has one defect for about 100 O, and a uniform background cancels any charge. Its O are matched to the perfect film's by the least movement, which also names any vacant site, and a distance from the defect is from the nearest of that site and its H. r²SCAN and LAK are meta-GGAs, and HSE06 is a screened hybrid. A quadrupole coupling, as NMR sees it, is C_Q = eQV_zz/h, where V_zz is the largest principal value in size of the electric field gradient at the nucleus, with the atoms at rest and no spin. η is that tensor's asymmetry, from 0 to 1, and near 1 the sign of C_Q means little. Q is 2.85783 for ²H, −25.58 for ¹⁷O, 772 for ¹¹⁵In, 107 for ⁷¹Ga and 122 for ⁶⁷Zn, in mb (Pyykkö, Mol. Phys. 116, 1328, 2018), the last good to 8%. The cores are frozen, so their polarisation is left out. The atoms described are any H, any hydroxyl's O, the nearest metal to any H on metal and, where electrons are trapped, the nearby metal or pair of metals whose spheres gain most s electrons in r²SCAN. Beside an H, those must also match the metals that hold the electrons in our DFT code. If that leaves no O or no metal, the most changed one is added, which is that within 4 Å whose 1s level the defect moves most, up or down. In, Ga and Zn count as bonded to O within 2.65, 2.35 and 2.5 Å, and to H within 2.45, 2.2 and 2.25, and H to O within 1.3.", "film's_making": "The film is modelled by 8 cubic, periodic and stoichiometric cells of 174 atoms, with no surface and no hydrogen of their own. A learned potential cooled each from a melt, at 10 K/ps from 1,900 to 700 K, at no pressure. r²SCAN relaxed the cells to zero pressure, though a cube keeps a shear stress of about 1 GPa, and aged them: it put a vacancy (neutral, and +2) or a proton at each O, or a hydride beside each metal atom, relaxed, undid that and relaxed again, and kept any form that was over 0.04 eV lower with no O–O or metal–metal bond. A wider search can still find lower ones. A sputtered or ALD film isn't made so, and its structure may differ.", "known_errors": "Against PySCF's r²SCAN with all electrons in 11 small molecules, the gradients at In, Ga and Zn were on average 10 to 12% too small with the usual potentials, and 2 to 4% with semicore ones, which free the next s and p shells. With either they were about 4% too small at O, and 3% too large at H. In four cells of amorphous InGaZnO₄, semicore potentials raised In's by 10%, Ga's by 9% and Zn's by 4%. No value here is corrected for that. In five defects' cells with the usual potentials, a cutoff of 600 eV or four k-points moved an element's in r²SCAN by under 1% on average. No larger cell was tried, and no second code has repeated a film.", "lab_check": "Against seven measured couplings of Zn, Ga and O in crystalline oxides and hydroxides, r²SCAN's median miss was 20%, which misses our bar of 15%, LAK's 20% and HSE06's 18%. r²SCAN's were 20 to 26% too small at three Ga, 43% at the one Zn, and up to 17% too large at three O. With semicore potentials, which we tried afterwards, its median miss was 18%. We found none at In or H, or in a film.", "series": "Quadrupole couplings: added H atoms in amorphous In–Ga–Zn oxide (In:Ga:Zn = 1:4:1)", "cell": {"name": "cell 2, site 131", "atoms_with_no_defect": "In12 Ga48 Zn12 O102", "side_Å": 12.82, "film's_density_g/cm³": 5.53}, "charge": "+1", "hydrogen_is": "a hydroxyl", "atoms_within_4_Å_of_the_defect_or_described_below,_by_their_numbers_in_this_cell,_xyz_in_Å": "H 174: 0.00 0.00 0.00; O 131: 0.48 0.10 0.89; O 85: -0.96 -0.35 -1.17; In 0: 0.02 -1.85 1.55; Ga 29: 0.19 1.71 1.75; Ga 21: -1.21 1.43 -1.75; O 107: 2.22 0.66 -1.28; O 77: 1.35 -2.31 -0.07; Ga 17: 2.44 -1.10 -0.90; Ga 48: -2.49 -1.57 -0.69; O 81: -1.67 -2.49 0.67; O 149: -2.13 2.31 -0.45; O 73: 1.18 2.89 0.79; O 120: -1.61 2.01 2.01; O 162: 0.27 2.43 -2.34; Ga 50: -0.99 -1.05 -3.12; Zn 69: 2.65 2.20 -0.20; Ga 42: 1.53 1.20 -2.89; O 172: -1.02 -0.81 3.23; Ga 37: -3.11 1.25 1.11; O 159: 0.72 -0.30 -3.49; O 95: -3.61 -0.20 0.05; O 90: -1.97 0.74 -3.26; O 142: 0.89 1.54 3.45", "nuclei": [{"nucleus": "²H of atom 174", "is": "a hydroxyl's H", "neighbours_(and_how_many_O_each_metal_has)": "nearest O at 1.020 and 1.55 Å; its O has Ga at 1.85 Å (4 O), In at 2.11 Å (5 O)", "C_Q_MHz": {"r²SCAN": 0.15, "LAK": 0.146, "HSE06": 0.15}, "η": {"r²SCAN": 0.16, "LAK": 0.17, "HSE06": 0.16}}, {"nucleus": "¹⁷O of atom 131", "is": "a hydroxyl's O", "neighbours_(and_how_many_O_each_metal_has)": "Ga at 1.85 Å (4 O), In at 2.11 Å (5 O); H at 1.020 Å", "from_the_defect_Å": 1.02, "in_the_perfect_film": "Ga at 1.80 Å (4 O), In at 2.03 Å (5 O)", "moved_from_there_Å": 0.64, "in_the_perfect_film_in_r²SCAN": {"C_Q_MHz": 5.14, "η": 0.52}, "C_Q_MHz": {"r²SCAN": 5.54, "LAK": 5.43, "HSE06": 5.67}, "η": {"r²SCAN": 0.53, "LAK": 0.63, "HSE06": 0.51}}, {"nucleus": "¹¹⁵In of atom 0", "is": "the most changed metal within 4 Å", "neighbours": "O at 2.01, 2.11, 2.11, 2.14 and 2.24 Å; nearest metal Zn at 3.17 Å", "from_the_defect_Å": 2.41, "in_the_perfect_film": "O at 2.03, 2.03, 2.12, 2.20 and 2.27 Å; nearest metal Zn at 3.23 Å", "moved_from_there_Å": 0.18, "in_the_perfect_film_in_r²SCAN": {"C_Q_MHz": -266, "η": 0.48}, "C_Q_MHz": {"r²SCAN": -128, "LAK": -129, "HSE06": -135}, "η": {"r²SCAN": 0.15, "LAK": 0.15, "HSE06": 0.17}}], "other_atoms_within_4_Å": {"columns": "the atom (and its neighbours), its distance from the defect in Å, C_Q in MHz in the perfect film in r²SCAN, the same here in r²SCAN, LAK and HSE06, and η here in r²SCAN", "rows": ["O 85 (Ga3) 1.55 -4.11 -3.54 -3.37 -3.63 0.60", "Ga 29 (4 O) 2.45 14.1 -10.7 -10.8 -11.2 0.28", "Ga 21 (4 O) 2.57 15.5 16.6 16.6 17.2 0.95", "O 107 (Ga2Zn) 2.64 4.83 5.14 4.82 5.33 0.58", "O 77 (InGa2) 2.68 5.30 5.78 5.34 6.03 0.29", "Ga 17 (4 O) 2.82 -27.5 -17.5 -17.5 -18.1 0.47", "Ga 48 (5 O) 3.03 -8.9 -10.4 -10.5 -10.7 0.60", "O 81 (In2Ga) 3.07 5.24 5.27 4.79 5.59 0.43", "O 149 (Ga3) 3.17 5.99 5.88 5.51 6.08 0.27", "O 73 (Ga2Zn) 3.22 4.80 4.97 4.60 5.17 0.39", "O 120 (Ga2Zn) 3.26 6.19 5.53 5.26 5.67 0.39", "O 162 (InGa2) 3.39 6.49 6.35 6.01 6.54 0.25", "Ga 50 (6 O) 3.44 10.6 12.0 12.1 12.3 0.95", "Zn 69 (4 O) 3.45 14.4 12.1 12.3 12.3 0.87", "Ga 42 (4 O) 3.48 14.7 12.1 12.1 12.5 0.39", "O 172 (InGa2, was InGa2Zn) 3.48 5.14 5.50 5.26 5.63 0.08", "Ga 37 (5 O) 3.53 -14.4 -15.3 -15.5 -16.0 0.62", "O 159 (Ga3) 3.57 4.11 3.89 3.70 4.01 0.74", "O 95 (Ga3) 3.62 5.26 5.36 4.96 5.60 0.51", "O 90 (Ga3) 3.88 4.99 5.02 4.69 5.20 0.32", "O 142 (Ga3) 3.88 5.62 4.94 4.60 5.14 0.19"]}, "run_times": ["r²SCAN ground state, with core levels and field gradients, in VASP, 2 runs (174 to 175 atoms): 726 to 844 s each on 16 vCPUs (AMD EPYC).", "LAK ground state, with core levels and field gradients, in VASP (175 atoms): 996 s on 16 vCPUs (Intel Xeon).", "HSE06 ground state, with core levels and field gradients, in VASP (175 atoms): 3,338 s on 16 vCPUs (Intel Xeon)."]}